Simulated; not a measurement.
{"material": "amorphous Sm₀.₉Si₀.₁O₁.₅₅ on 4H-SiC", "family": "amorphous insulators on GaN and silicon carbide", "design": {"channel": "4H-SiC", "host": "Sm", "guest": "Si", "share": 0.1, "nitrogen": 0}, "what": "one cell of amorphous Sm₀.₉Si₀.₁O₁.₅₅", "formula": "Sm34O59Si4", "method": "Quenched from the melt with the learned potential PET-MAD, which also gave the vibrations, and relaxed with its cell in r²SCAN (our DFT code). The gap with vibrations is from one snapshot, so its difference from the gap at rest is noisy. A gap is at Γ. It passes over one filled level for every 20 anions, and up to as many empty ones that are spread over fewer than ten atoms. The optical permittivity is from r²SCAN in VASP.", "check_against_measurements": {"summary": "Barriers for holes were compared with 18 photoemission values from three groups, mostly of simple oxides on GaN. A change of insulator within one group's values was 0.63 eV off, against 1.03 eV for predicting no change, but among the metal oxides alone it was hardly better than predicting no change. Barriers for electrons failed the same check (1.6 eV off, no better than no change), and oxynitrides, the interface's own dipole and the other properties are unchecked.", "properties": {"barrier for holes": {"bar": "missed, with an error in a change of 0.63 eV, where 0.5 was allowed and predicting no change gives 1.03", "least_change_taken_as_resolved": "0.65 eV"}}, "failed": {"barrier for electrons": "an error in a change of 1.63 eV, against a bar of 0.50 and 1.60 for predicting no change"}}, "caveats": ["The learned potential treated Sm as Y. DFT has Sm with its 4f shell in the core, so the edges leave out any 4f levels.", "The hybrid's gaps of these glasses can miss those of real films by about 2 eV either way. Silica's is 9.9 eV against a measured 8.9 (Afanas'ev and Stesmans, 2000), and MgO's barriers on GaN are 2.3 eV for holes and 0.1 for electrons, against a measured 1.2 and 2.8 (Supardan and colleagues, 2019)."], "caution": "Some of these results are doubtful; see the notes after them.", "quench_ps": 13.8, "partly_crystallised": false, "density_g_cm3": 6.443, "optical_permittivity_zz": 3.671, "gap_ev": {"r2scan": 3.849, "hse06": 4.827, "dielectric_dependent_pbe0": 5.757, "dielectric_dependent_pbe0_with_vibrations": 5.523}, "cations": {"Si": {"anions_around": 4.0, "median_bond_angstrom": 1.637}, "Sm": {"anions_around": 6.059, "median_bond_angstrom": 2.345}}, "largest_force_left_ev_angstrom": 0.042, "structure_from_learned_potential": {"lattice_angstrom": [[11.386, 0.0, 0.0], [0.0, 11.386, 0.0], [0.0, 0.0, 11.386]], "sites_fractional": [["O", 0.3844, 0.2313, 0.2783], ["Sm", 0.9804, 0.7307, 0.3706], ["O", 0.2234, 0.4685, 0.8089], ["O", 0.9478, 0.9088, 0.7794], ["Sm", 0.0417, 0.7427, 0.8357], ["Sm", 0.1272, 0.5505, 0.6173], ["O", 0.0395, 0.0756, 0.5446], ["Sm", 0.0082, 0.387, 0.3811], ["O", 0.3326, 0.2729, 0.7207], ["O", 0.1661, 0.3707, 0.2804], ["Sm", 0.9737, 0.2127, 0.9584], ["O", 0.7078, 0.2453, 0.4197], ["O", 0.2138, 0.7228, 0.7434], ["O", 0.4057, 0.4755, 0.3322], ["O", 0.8263, 0.7963, 0.4751], ["Sm", 0.3227, 0.7016, 0.9231], ["Sm", 0.6884, 0.2389, 0.8261], ["Sm", 0.2325, 0.1901, 0.1555], ["O", 0.3758, 0.8491, 0.0478], ["Sm", 0.5637, 0.5188, 0.9911], ["O", 0.6518, 0.1955, 0.6362], ["O", 0.2898, 0.1561, 0.4988], ["Sm", 0.2069, 0.839, 0.1703], ["Si", 0.1714, 0.4422, 0.9387], ["O", 0.9255, 0.1896, 0.1559], ["O", 0.6392, 0.6594, 0.1059], ["O", 0.5985, 0.7133, 0.3393], ["O", 0.6291, 0.9214, 0.0686], ["O", 0.048, 0.8987, 0.2815], ["Sm", 0.7715, 0.2925, 0.1515], ["Sm", 0.4047, 0.0525, 0.3569], ["O", 0.8664, 0.6918, 0.1987], ["Sm", 0.4877, 0.6087, 0.4614], ["O", 0.8009, 0.3263, 0.967], ["O", 0.6413, 0.4851, 0.4074], ["O", 0.7675, 0.9663, 0.2535], ["O", 0.3159, 0.5338, 0.5578], ["O", 0.1226, 0.3559, 0.5456], ["O", 0.8808, 0.442, 0.2347], ["Sm", 0.994, 0.5657, 0.1186], ["Sm", 0.3382, 0.845, 0.6498], ["Sm", 0.9224, 0.928, 0.5851], ["Si", 0.84, 0.9535, 0.8674], ["O", 0.5681, 0.5463, 0.6323], ["O", 0.1776, 0.5627, 0.0173], ["O", 0.6361, 0.1441, 0.1655], ["Sm", 0.8632, 0.4955, 0.844], ["O", 0.706, 0.6096, 0.8807], ["Sm", 0.4954, 0.7661, 0.1775], ["Sm", 0.3851, 0.2477, 0.8983], ["O", 0.5426, 0.9473, 0.2708], ["O", 0.1548, 0.8262, 0.972], ["O", 0.4594, 0.5971, 0.8375], ["O", 0.7795, 0.3777, 0.7226], ["O", 0.2462, 0.0218, 0.2535], ["O", 0.8859, 0.9179, 0.9996], ["O", 0.9283, 0.6499, 0.9629], ["Sm", 0.9393, 0.0013, 0.1663], ["Sm", 0.2976, 0.3485, 0.4428], ["O", 0.557, 0.068, 0.4799], ["O", 0.0307, 0.4057, 0.9451], ["O", 0.5341, 0.3622, 0.8732], ["Si", 0.6478, 0.0034, 0.187], ["O", 0.0164, 0.5557, 0.4526], ["O", 0.3309, 0.92, 0.4773], ["Sm", 0.656, 0.8696, 0.4372], ["O", 0.7717, 0.0286, 0.5194], ["Sm", 0.1557, 0.976, 0.4319], ["Sm", 0.5423, 0.3378, 0.3147], ["O", 0.094, 0.1579, 0.8247], ["Sm", 0.7205, 0.578, 0.2601], ["O", 0.1135, 0.6622, 0.226], ["O", 0.4098, 0.6008, 0.0746], ["O", 0.4788, 0.328, 0.5322], ["Sm", 0.5942, 0.7079, 0.7474], ["O", 0.0725, 0.8255, 0.5179], ["Sm", 0.4074, 0.4602, 0.711], ["O", 0.5288, 0.7823, 0.5741], ["Sm", 0.4449, 0.1447, 0.6347], ["O", 0.9829, 0.5921, 0.7321], ["O", 0.0948, 0.0822, 0.0558], ["O", 0.3347, 0.7291, 0.2706], ["O", 0.4517, 0.8298, 0.8137], ["Sm", 0.1565, 0.1874, 0.6484], ["Sm", 0.7727, 0.7528, 0.0165], ["Sm", 0.4903, 0.9671, 0.9385], ["Sm", 0.1884, 0.0093, 0.9034], ["O", 0.8247, 0.0954, 0.8638], ["Si", 0.6816, 0.1355, 0.5088], ["O", 0.2914, 0.0194, 0.7266], ["O", 0.3376, 0.0953, 0.0018], ["O", 0.5213, 0.1227, 0.8267], ["O", 0.7266, 0.8688, 0.8405], ["Sm", 0.2797, 0.5528, 0.2078], ["O", 0.2457, 0.339, 0.0102], ["Sm", 0.6667, 0.3917, 0.5703], ["O", 0.6253, 0.4216, 0.1635]]}, "structure_after_r2scan": {"lattice_angstrom": [[11.859, -0.072, -0.19], [-0.072, 11.489, -0.088], [-0.19, -0.088, 11.673]], "sites_fractional": [["O", 0.383, 0.2271, 0.2827], ["Sm", 0.9825, 0.7322, 0.3701], ["O", 0.2405, 0.4581, 0.8294], ["O", 0.9421, 0.911, 0.778], ["Sm", 0.037, 0.743, 0.8363], ["Sm", 0.1272, 0.5565, 0.6126], ["O", 0.036, 0.0841, 0.5326], ["Sm", 0.0122, 0.3788, 0.3767], ["O", 0.3287, 0.2724, 0.7123], ["O", 0.1677, 0.3666, 0.2804], ["Sm", 0.9764, 0.2114, 0.956], ["O", 0.691, 0.2401, 0.4262], ["O", 0.2077, 0.7159, 0.744], ["O", 0.4075, 0.4714, 0.3314], ["O", 0.8294, 0.8013, 0.4692], ["Sm", 0.3201, 0.6963, 0.9205], ["Sm", 0.6813, 0.2336, 0.8305], ["Sm", 0.2282, 0.1939, 0.1597], ["O", 0.372, 0.8497, 0.0462], ["Sm", 0.5675, 0.5187, 0.9897], ["O", 0.6451, 0.1904, 0.6394], ["O", 0.2842, 0.1528, 0.4943], ["Sm", 0.2059, 0.8339, 0.1677], ["Si", 0.1737, 0.4441, 0.9475], ["O", 0.9399, 0.1973, 0.1634], ["O", 0.643, 0.6597, 0.1103], ["O", 0.5976, 0.7128, 0.3394], ["O", 0.6256, 0.9166, 0.0667], ["O", 0.0525, 0.8961, 0.2815], ["Sm", 0.7761, 0.288, 0.1517], ["Sm", 0.4078, 0.0439, 0.3503], ["O", 0.8705, 0.6911, 0.1964], ["Sm", 0.4888, 0.6099, 0.4616], ["O", 0.8061, 0.3263, 0.9704], ["O", 0.6381, 0.4855, 0.4097], ["O", 0.7737, 0.9726, 0.2365], ["O", 0.3175, 0.5409, 0.5582], ["O", 0.1271, 0.3609, 0.5439], ["O", 0.8799, 0.442, 0.2392], ["Sm", 0.994, 0.5618, 0.1199], ["Sm", 0.33, 0.8382, 0.648], ["Sm", 0.9237, 0.9371, 0.5822], ["Si", 0.8405, 0.9532, 0.8642], ["O", 0.568, 0.5502, 0.6351], ["O", 0.1761, 0.5689, 0.0171], ["O", 0.6349, 0.1394, 0.1538], ["Sm", 0.8634, 0.4927, 0.8474], ["O", 0.7084, 0.6105, 0.8852], ["Sm", 0.4976, 0.7642, 0.1738], ["Sm", 0.3713, 0.2602, 0.896], ["O", 0.556, 0.9504, 0.2688], ["O", 0.1542, 0.8248, 0.9709], ["O", 0.4645, 0.6037, 0.8383], ["O", 0.7718, 0.3713, 0.7305], ["O", 0.2446, 0.0177, 0.2506], ["O", 0.8882, 0.9224, 0.9939], ["O", 0.9295, 0.6521, 0.9645], ["Sm", 0.9467, 0.0026, 0.1655], ["Sm", 0.3005, 0.3474, 0.4449], ["O", 0.5547, 0.0605, 0.4846], ["O", 0.0382, 0.4062, 0.9448], ["O", 0.5306, 0.3617, 0.8705], ["Si", 0.6517, 0.0017, 0.1807], ["O", 0.0211, 0.5549, 0.4474], ["O", 0.3337, 0.9194, 0.4769], ["Sm", 0.6537, 0.8701, 0.4427], ["O", 0.7671, 0.0347, 0.5216], ["Sm", 0.1601, 0.9811, 0.4324], ["Sm", 0.5438, 0.3352, 0.3098], ["O", 0.1, 0.1636, 0.8256], ["Sm", 0.7235, 0.5786, 0.2652], ["O", 0.1164, 0.6584, 0.2279], ["O", 0.4126, 0.5963, 0.0724], ["O", 0.4755, 0.3291, 0.5422], ["Sm", 0.5944, 0.7171, 0.7513], ["O", 0.0752, 0.8302, 0.5227], ["Sm", 0.4106, 0.4619, 0.7091], ["O", 0.5326, 0.7856, 0.5743], ["Sm", 0.4384, 0.1366, 0.6349], ["O", 0.9874, 0.5802, 0.7352], ["O", 0.0938, 0.0816, 0.0512], ["O", 0.3386, 0.7267, 0.2652], ["O", 0.4451, 0.8357, 0.8118], ["Sm", 0.1547, 0.1924, 0.647], ["Sm", 0.7754, 0.7546, 0.0202], ["Sm", 0.4827, 0.9739, 0.9439], ["Sm", 0.1894, 0.0086, 0.9012], ["O", 0.8253, 0.094, 0.8606], ["Si", 0.6726, 0.1329, 0.5143], ["O", 0.2791, 0.0155, 0.7181], ["O", 0.3327, 0.1023, 0.0004], ["O", 0.507, 0.1266, 0.8266], ["O", 0.7303, 0.8692, 0.8379], ["Sm", 0.2821, 0.5469, 0.2039], ["O", 0.2431, 0.348, 0.0267], ["Sm", 0.6606, 0.3903, 0.5747], ["O", 0.6311, 0.4204, 0.1647]]}, "notes_on_the_results": {"known_limit": "Against 12 measured cases on GaN and SiC, ten of this method's conduction edges were within about 0.8 eV, as often high as low. MgO's was about 3 eV too low, and that of an oxide of Al and Ti 1.5 eV too high. So a change in the barrier for electrons between insulators was no better than predicting none. Where our DFT code holds a lanthanide's 4f shell in the core, it uses pslibrary's PAW files with an added f projector. That projector was set by agreement with VASP, so a repeat in VASP isn't wholly independent. "}, "run_times": ["r²SCAN and HSE06 on the channel's crystal in our DFT code (8 atoms): 8 s on 16 vCPUs (Intel Xeon).", "melt, quench and vibrations of the glass with PET-MAD, 6 runs (97 atoms): 747 to 2,359 s each on 4 vCPUs (AMD EPYC, Intel Xeon).", "r²SCAN relaxation of the glass in our DFT code, 6 runs (97 atoms): 131 to 551 s each on 16 vCPUs (AMD EPYC, Intel Xeon).", "levels of the glass in our DFT code, once with HSE06 and twice with dielectric-dependent PBE0, 6 runs (97 atoms): 190 to 382 s each on 16 vCPUs (AMD EPYC).", "melt and quench of the insulator on the channel with PET-MAD, 10 runs (272 atoms): 1,001 to 2,821 s each on 16 vCPUs (AMD EPYC).", "r²SCAN relaxation of the stack in our DFT code, 10 runs (368 atoms): 219 to 696 s each on 16 vCPUs (AMD EPYC, Intel Xeon)."]}